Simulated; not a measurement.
{"material": "amorphous Ge₁₆Se₇₅Te₉", "family": "infrared chalcogenide glasses", "design": {"base": "Se", "second": "Te", "second_percent": 9, "third": "Ge", "third_percent": 16, "fourth": null, "fourth_percent": 0}, "nominal_atomic_percent": {"Ge": 16.0, "Se": 75.0, "Te": 9.0}, "method": "One cell of this glass, which learned potentials quenched from the melt and DFT then relaxed. One cell's values scatter about the glass's. The melts were cooled under a load, which was chosen to bring six trial glasses near their measured densities. So fast a quench leaves more disorder than a real glass has, and the composition may really crystallise or unmix. VASP then calculated the cells in r²SCAN+rVV10 at one k-point, without spin. A cell counts as relaxed if no force is over 0.15 eV/Å. A learned potential proposes how the ions follow a strain or a field, and directions in which it slides are pinned. That can leave one cell's modulus a fifth too high. The moduli are Voigt's averages, an upper bound. Neighbours are counted within 0.4 Å of the sum of their covalent radii but not across four-membered rings, and their means are over the atoms. The mean bond length averages each kind of bond's median. The formation energy is from the elements' crystals and molecules, whose runs had their own cutoff and k-meshes, with no correction. The electrons' responses are plain r²SCAN's. The spectrum is of independent electrons on a finer mesh, with the empty bands raised by HSE06's shift. Tauc's line is fitted where α is 100,000 to 400,000 per cm. The index is at 1550 nm, from that spectrum alone. The index leaves out the defects' absorption, below the Tauc gap or under 0.25 eV in r²SCAN. A nearly gapless cell's index can be a fifth from the others'.", "check_against_measurements": {"summary": "Against measurements on chalcogenide films and glasses, this method's mean error, and its root-mean-square error in a change, were: density 3% low and 4% (32 cases, and 1 with no value); Young's modulus 14% low and 20% (32 cases); index 7% high and 11% (18 cases); dielectric constant κ 4% high and 24% (8 cases, and 2 with no value); Tauc gap 22% low and 29% (27 cases). Over amorphous materials of all sorts, they were 1% high and 2% for 50 bond lengths, and 1% high and 13% for 53 coordination numbers. Between like materials the Tauc gap did no better than predicting no change. There were too few cases to judge dielectric constant κ. No formation energy or thermal conductivity was compared.", "properties": {"density": {"bar": "met", "least_change_taken_as_resolved": "10%"}, "Young's modulus": {"bar": "missed, with an error in a change of 20%, against a bar of 13% and 44% for predicting no change", "least_change_taken_as_resolved": "22%"}, "refractive index": {"bar": "missed, with an error in a change of 11%, against a bar of 3.5% and 22% for predicting no change", "least_change_taken_as_resolved": "13%"}, "mean bond length": {"bar": "missed, with an error in a change of 2.7% among films, against a bar of 2% and 22% for predicting no change", "least_change_taken_as_resolved": "4%"}, "mean coordination number": {"bar": "missed, with an error in a change of 13% (15% among films), against a bar of 10% and 69% for predicting no change", "least_change_taken_as_resolved": "17%"}}, "failed": {"Tauc gap, between like materials": "an error in a change of 29%, against a bar of 9% and 24% for predicting no change"}}, "atoms_in_the_cell": {"Ge": 16, "Se": 75, "Te": 9}, "density_g_per_cm3": 4.295, "youngs_modulus_gpa": 14.589, "mean_coordination": 2.32, "mean_bond_length_angstrom": 2.405, "formation_energy_ev_per_atom": -0.059, "bulk_modulus_gpa": 11.193, "shear_modulus_gpa": 5.687, "failures": [], "structure_from_the_learned_potential": {"cubic_cell_side_angstrom": 14.569, "positions_angstrom": {"Ge": [[2.358, 2.601, 9.267], [6.558, 13.603, 12.414], [2.679, 9.174, 3.977], [13.934, 9.134, 5.083], [7.821, 1.726, 12.889], [2.335, 10.655, 11.225], [4.566, 7.98, 10.96], [8.378, 10.925, 5.759], [7.066, 14.127, 5.964], [14.514, 2.294, 6.574], [4.958, 4.922, 9.363], [12.002, 1.96, 4.202], [2.013, 3.905, 4.232], [14.285, 7.11, 0.165], [13.723, 8.866, 11.697], [2.519, 3.474, 1.246]], "Se": [[8.174, 2.259, 0.594], [6.279, 6.774, 12.101], [9.034, 3.553, 3.561], [12.524, 6.453, 8.602], [0.943, 9.236, 6.875], [12.495, 7.251, 5.071], [8.874, 14.189, 12.655], [7.213, 4.318, 4.739], [5.865, 12.081, 14.165], [8.949, 13.067, 4.965], [7.762, 0.888, 7.813], [9.078, 10.337, 7.976], [3.02, 8.793, 12.552], [14.063, 2.523, 13.745], [9.9, 5.663, 13.938], [12.389, 13.537, 0.083], [8.129, 5.934, 1.003], [2.824, 12.571, 12.511], [8.416, 6.256, 5.477], [5.056, 8.295, 1.408], [13.172, 14.496, 4.554], [5.843, 0.386, 9.059], [4.189, 3.253, 7.892], [13.579, 5.721, 12.946], [0.076, 10.638, 10.449], [9.582, 9.442, 4.348], [7.231, 5.382, 8.839], [5.626, 9.892, 10.044], [5.535, 1.159, 12.64], [2.843, 1.378, 0.17], [10.897, 7.479, 0.421], [9.322, 11.854, 1.144], [6.211, 12.884, 10.158], [1.692, 5.902, 5.556], [11.823, 2.426, 1.899], [14.076, 9.366, 13.983], [6.839, 13.132, 1.422], [4.774, 4.276, 11.606], [8.394, 3.417, 11.327], [9.933, 10.881, 13.67], [3.51, 10.505, 9.151], [0.318, 3.598, 8.483], [1.91, 6.871, 1.104], [5.548, 12.519, 6.906], [12.62, 6.501, 1.736], [0.15, 6.745, 11.197], [11.435, 9.146, 11.012], [8.002, 8.39, 11.566], [6.377, 7.519, 3.195], [11.33, 1.731, 9.226], [6.029, 1.006, 4.36], [2.243, 0.227, 9.191], [10.134, 12.909, 10.048], [11.972, 11.081, 2.966], [2.306, 3.593, 11.424], [13.069, 3.737, 5.354], [0.517, 9.058, 3.007], [6.033, 10.671, 5.498], [0.578, 0.668, 0.092], [3.584, 7.118, 4.864], [10.975, 11.674, 8.157], [13.373, 0.231, 6.886], [2.334, 10.754, 5.742], [14.293, 2.552, 11.402], [11.973, 14.276, 10.269], [9.764, 1.771, 4.989], [0.482, 3.66, 2.436], [8.419, 9.051, 13.825], [2.794, 5.259, 14.239], [11.29, 7.744, 6.988], [4.007, 10.205, 2.298], [3.598, 6.849, 9.1], [12.771, 11.198, 5.17], [4.051, 3.867, 3.035], [1.982, 1.86, 5.465]], "Te": [[10.826, 6.738, 10.424], [1.243, 14.375, 11.546], [4.71, 14.102, 2.828], [6.469, 4.145, 0.432], [7.896, 9.584, 2.453], [10.637, 0.152, 1.487], [13.889, 12.272, 1.715], [10.971, 3.137, 11.303], [6.779, 7.209, 7.11]]}}, "structure_relaxed_by_dft": {"cubic_cell_side_angstrom": 14.711, "positions_angstrom": {"Ge": [[2.554, 2.686, 9.292], [6.458, 13.948, 12.307], [2.714, 9.086, 3.87], [14.078, 9.194, 5.0], [7.71, 1.901, 13.161], [2.373, 10.628, 11.126], [4.637, 8.057, 11.097], [8.608, 10.912, 5.769], [7.218, 14.071, 5.989], [0.011, 2.315, 6.678], [5.271, 5.119, 9.403], [12.003, 2.176, 4.416], [2.015, 3.801, 4.258], [14.447, 7.073, 0.124], [13.875, 8.949, 11.857], [2.506, 3.293, 1.289]], "Se": [[7.842, 2.349, 0.78], [5.999, 6.618, 12.461], [8.667, 3.444, 3.935], [12.794, 6.828, 8.628], [0.961, 9.325, 6.797], [12.691, 7.269, 4.994], [8.731, 14.486, 12.834], [7.019, 4.47, 5.15], [5.571, 12.52, 14.068], [9.108, 13.088, 4.959], [7.811, 0.817, 7.775], [9.433, 10.469, 7.976], [3.029, 8.881, 12.622], [14.366, 2.517, 13.738], [9.951, 5.975, 13.896], [12.33, 13.855, 0.171], [8.25, 6.151, 0.929], [2.914, 12.55, 12.466], [8.139, 6.603, 5.357], [5.104, 8.209, 1.241], [13.072, 0.069, 4.724], [5.832, 0.345, 8.972], [4.499, 3.332, 8.044], [13.729, 5.742, 13.012], [0.052, 10.678, 10.539], [9.616, 9.371, 4.251], [7.517, 5.789, 8.982], [6.013, 9.852, 10.335], [5.465, 1.378, 12.553], [2.871, 1.195, 0.222], [11.054, 7.677, 0.342], [9.133, 12.04, 1.288], [6.167, 13.022, 10.142], [1.703, 5.848, 5.485], [11.673, 2.642, 2.106], [14.367, 9.356, 14.152], [6.935, 13.517, 1.031], [5.376, 4.471, 11.706], [8.645, 3.575, 11.775], [9.369, 11.317, 13.856], [3.529, 10.465, 9.15], [0.517, 3.711, 8.514], [1.913, 6.718, 1.074], [5.756, 12.439, 7.002], [12.673, 6.576, 1.65], [0.116, 6.829, 11.259], [11.547, 9.238, 11.355], [8.257, 9.138, 11.323], [6.341, 7.454, 3.19], [11.921, 1.684, 10.429], [6.042, 0.631, 4.307], [2.345, 0.301, 9.127], [10.091, 13.201, 10.059], [12.141, 11.01, 2.744], [2.399, 3.566, 11.481], [13.364, 3.846, 5.452], [0.536, 9.044, 2.934], [6.243, 10.579, 5.612], [0.592, 0.575, 14.708], [3.624, 7.028, 4.75], [11.105, 12.079, 8.17], [13.398, 0.362, 7.04], [2.514, 10.665, 5.652], [0.083, 2.623, 11.419], [12.004, 14.083, 11.002], [9.883, 2.122, 5.533], [0.468, 3.42, 2.474], [8.193, 9.217, 13.629], [2.741, 5.046, 14.377], [11.428, 7.771, 6.865], [3.965, 10.088, 2.083], [3.728, 6.89, 9.228], [12.771, 11.207, 4.998], [4.058, 3.752, 3.058], [2.036, 1.802, 5.578]], "Te": [[11.022, 6.936, 10.39], [1.525, 14.499, 11.54], [5.275, 13.338, 3.011], [6.443, 4.461, 0.503], [7.781, 9.491, 2.475], [10.627, 0.36, 1.614], [13.901, 12.553, 1.691], [11.051, 2.928, 12.454], [7.014, 7.717, 7.388]]}}, "run_times": ["melt and quench on a learned NEP in LAMMPS, and an anneal on PET-MAD-S 1.6, 6 runs (100 atoms): 1,077 to 1,270 s each on 4 vCPUs (AMD EPYC).", "r²SCAN+rVV10 relaxation in VASP, 6 runs (100 atoms): 763 to 1,814 s each on 16 vCPUs (AMD EPYC).", "r²SCAN response to a field in VASP, 4 runs (100 atoms): 1,074 to 2,493 s each on 16 vCPUs (AMD EPYC, Intel Xeon).", "r²SCAN+rVV10 force constants in VASP, 3 runs (100 atoms): 418 to 681 s each on 16 vCPUs (AMD EPYC, Intel Xeon).", "r²SCAN+rVV10 elastic constants in VASP, 6 runs (100 atoms): 779 to 1,997 s each on 16 vCPUs (AMD EPYC, Intel Xeon).", "HSE06 levels in VASP, 4 runs (100 atoms): 162 to 268 s each on 16 vCPUs (AMD EPYC).", "r²SCAN optical spectrum in VASP, 4 runs (100 atoms): 492 to 1,013 s each on 16 vCPUs (AMD EPYC, Intel Xeon).", "r²SCAN+rVV10 force constants in VASP, with no result: 333 s on 16 vCPUs (AMD EPYC)."]}